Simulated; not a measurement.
{"series": "Crystals of Ga2 with 4 ligands bound by 1 N, 2 ligands bound by 1 N to 2 metal atoms", "what_changes": "the ligands, or the crystal's form", "about": "These values are gathered from the members' own records, and the series may have further members that aren't given here. A pair of members is compared in the methods that have both. The methods disagree on it if two put it in opposite orders, each by more than any stated margin, and it's otherwise too close to tell if one is within that margin. Signs are counted likewise. A percentage is null where the mean size is within the margin. Agreement between methods doesn't show that they're right.", "quantities": [{"quantity": "the static energy of sublimation, in kJ/mol", "methods_and_checks": ["Plane-wave PAW DFT in VASP 6.6.1, at 520 eV, without spin–orbit coupling. rev-vdW-DF2 relaxed the crystal, with its cell and in its starting symmetry unless a mode at Γ proved clearly unstable, and the free molecule. r²SCAN-D4, r²SCAN+rVV10 and, in all but the dearest crystals, PBE0-D4 are single points on those structures. The compound is taken to stay this crystal and to evaporate whole: melting, other crystal forms, the loss of a ligand and decomposition weren't calculated, so a value doesn't show that it can be sublimed. In a check against measurements, rev-vdW-DF2 met our marks for enthalpies and temperatures, but missed our mark for changes between like compounds. They're mostly halides, carbonyls, cyclopentadienyls and β-diketonates, with no amide or alkoxide. Some vibrations, single points and gases' shapes were redone after its first scores. On 69 measured crystals the enthalpy's mean error was 13% in rev-vdW-DF2, 13% in r²SCAN-D4, 19% in r²SCAN+rVV10 and 11% in PBE0-D4, with biases of +8%, +3%, +17% and +3%. Part of that is the measurements', as two of one compound differ by 13% on average, in the 39 that have several. In rev-vdW-DF2 the change between 92 like pairs was off by 14 kJ/mol (81% of its mean size), with the right sign in 40 of the 53 changes of 10 kJ/mol or more. On 29, the kelvins at which a measured pressure is reached were off by 8%, 12%, 8% and 12%, in that order of methods, and the pressures by a mean 1.0, 1.6, 1.0 and 1.7 powers of ten. For the 16 metal-organics, hypothetical packings included, log10 of the calculated pressure over the measured one averaged +1.2, +1.9, +0.1 and +2.4, and 9 M(acac)3's entropies of sublimation were 12 to 20% too high, which r²SCAN+rVV10's high enthalpies offset. Hypothetical packings were off by 24% in 25 enthalpies and 15% in 6 temperatures, in rev-vdW-DF2. The worst temperature, ZrBr4's, was off by -44%."], "members": [{"member": "Ga2(NHtBu)2(NMe2)4 (NHtBu is CC(C)(C)[NH-]; NMe2 is C[N-]C) in P2_1/c, hypothetical, packed as its analogue in COD 1515603", "rev-vdW-DF2": 138.1, "r²SCAN-D4": 127.2, "r²SCAN+rVV10": 146.0, "PBE0-D4": 114.5}, {"member": "Ga2(C5H12N3)2(NMe2)4 (C5H12N3 is CN(C)C(=[N-])N(C)C; NMe2 is C[N-]C) in P-1, hypothetical, packed as its analogue in COD 7103276", "rev-vdW-DF2": 152.8, "r²SCAN-D4": 141.3, "r²SCAN+rVV10": 163.5, "PBE0-D4": 126.9}], "agreement": {"margin": 2.0, "all methods": {"on_each_member's_sign": {"agree": 2, "disagree": 0}, "on_each_pair's_order": {"agree": 1, "disagree": 0}}, "r²SCAN-D4 against rev-vdW-DF2": {"on_each_member's_sign": {"agree": 2, "disagree": 0}, "on_each_pair's_order": {"agree": 1, "disagree": 0}, "mean_difference": -11.2, "mean_absolute_difference_as_percent_of_the_mean_size": 7.7, "mean_absolute_difference_in_changes_between_members_as_percent_of_their_mean_size": 4.1}, "r²SCAN+rVV10 against rev-vdW-DF2": {"on_each_member's_sign": {"agree": 2, "disagree": 0}, "on_each_pair's_order": {"agree": 1, "disagree": 0}, "mean_difference": 9.3, "mean_absolute_difference_as_percent_of_the_mean_size": 6.4, "mean_absolute_difference_in_changes_between_members_as_percent_of_their_mean_size": 19.0}, "PBE0-D4 against rev-vdW-DF2": {"on_each_member's_sign": {"agree": 2, "disagree": 0}, "on_each_pair's_order": {"agree": 1, "disagree": 0}, "mean_difference": -24.8, "mean_absolute_difference_as_percent_of_the_mean_size": 17.0, "mean_absolute_difference_in_changes_between_members_as_percent_of_their_mean_size": 15.6}}}]}